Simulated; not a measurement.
{"formula": "K2SO4", "space_group": "Pnma", "property": "relaxed structure and ground state", "method": {"name": "rVV10", "program": "VASP 6.6.1", "in_general": "The crystal is relaxed with density functional theory in VASP, a plane-wave PAW code, using rVV10, a nonlocal van der Waals functional, with spin. DFT starts from a learned potential's guess (PET-MAD or PET-OMat) where that lies near the starting structure, and from the starting structure too where the guess goes far. A few collinear magnetic orders are tried wherever a moment survives, and the relaxation keeps the starting symmetry unless such an order lowers it. All this is at 0 K, for perfectly ordered crystals, without zero-point energy, spin–orbit coupling or a Hubbard U. VASP gives the energies, forces and stresses, and our own optimiser moves the atoms and the cell, with the stress corrected for the finite cutoff."}, "structure": {"cell": {"a": 7.447, "b": 5.738, "c": 10.038}, "sites": [["K", "4c", 0.0116, 0.25, 0.2022], ["K", "4c", 0.3297, 0.25, 0.9106], ["S", "4c", 0.2677, 0.25, 0.58], ["O", "4c", 0.2002, 0.25, 0.4382], ["O", "4c", 0.4686, 0.25, 0.5833], ["O", "8d", 0.1971, 0.0358, 0.6492]], "relaxed_in": "rVV10", "starting_structure": "a measured one from the Crystallography Open Database", "before_relaxation": {"space_group": "Pnma", "cell": {"a": 7.478, "b": 5.77, "c": 10.071}, "sites": [["K", "4c", 0.0109, 0.25, 0.2045], ["K", "4c", 0.326, 0.25, 0.9106], ["S", "4c", 0.267, 0.25, 0.5801], ["O", "4c", 0.2024, 0.25, 0.4415], ["O", "4c", 0.4632, 0.25, 0.5838], ["O", "8d", 0.1983, 0.0412, 0.6478]]}}, "values": {"volume_Å3_per_atom": 15.32, "density_g_per_cm3": 2.7, "formation_energy_eV_per_atom": -1.97, "band_gap_eV": 5.21, "least_direct_gap_eV": 5.21, "magnetic_order": "none"}, "measured": ["Measured at 296 K: a = 7.478 Å, b = 5.770 Å and c = 10.071 Å (Ojima et al., Acta Crystallographica B, 1995; COD 2101318). The relaxed volume is 1.3% smaller. In the measured cell, the relaxed fractional coordinates put every atom within 0.05 Å of its measured place."], "notes_on_the_results": {"notes": ["Relaxed K₂SO₄: space group Pnma, 28 atoms in the primitive cell, 15.32 Å³ per atom, 2.70 g/cm³", "Neighbours: K1 has 9 O at 2.71 to 3.11 Å. K2 has 10 O at 2.69 to 3.15 Å [1 more O at 3.44 Å]. S has 4 O (1 at 1.50 and 3 at 1.51 Å). O1 has 1 S at 1.51 Å and 5 K at 2.71 to 3.15 Å. O2 has 1 S at 1.50 Å and 4 K (1 at 2.69, 1 at 2.88 and 2 at 3.11 Å). O3 has 1 S at 1.51 Å and 5 K at 2.71 to 3.06 Å. The shortest K–S distance is 3.26 Å and K–K 3.74 Å.", "Formation energy: −1.970 eV per atom, from bcc K (space group Im-3m), orthorhombic S₈ (space group Fddd) and O₂ molecules.", "Magnetism: no moments survive from a start with parallel spins.", "Band gap (rVV10): 5.21 eV, direct, at Γ."]}, "run_times": {"this_calculation": ["VASP, rVV10 single point, 2 runs (28 atoms): 71 s (12 k-points, spin-polarised, light settings) and 2.0 min (48 k-points) on 32 vCPUs.", "The learned potential PET-OMat, finite-difference Hessian to precondition DFT's relaxation (28 atoms): 9 s on 4 vCPUs (Intel Xeon).", "VASP, rVV10 relaxation (28 atoms, 12 k-points, 4 steps): 3.2 min on 32 vCPUs (Intel Xeon).", "VASP, rVV10 single point with band energies (28 atoms, 24 k-points, bands at 71 k-points): 3.9 min on 32 vCPUs (AMD EPYC).", "Together these used 5.5 vCPU-hours."]}}